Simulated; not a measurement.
{"series": "The hops that limit the travel of guests with a vacancy of Ca in fluorite-type CaF2, at the charge -2", "what_changes": "the guest", "about": "These values are gathered from the members' own records, and the series may have further members that aren't given here. A pair of members is compared in the methods that have both. The methods disagree on it if two put it in opposite orders, each by more than any stated margin, and it's otherwise too close to tell if one is within that margin. Signs are counted likewise. A percentage is null where the mean size is within the margin. Agreement between methods doesn't show that they're right.", "quantities": [{"quantity": "the migration volume, in Å³", "methods_and_checks": ["Plane-wave PAW DFT, from supercells' stresses, with each method on its own lattice. This kind missed its check against measurements. The main methods missed five measured migration volumes, all small, by 93% of their mean size on average. Only one was in a host with a gap, germanium, where r²SCAN has the right sign but over twice the size. No saddle's anisotropy was checked. A migration volume can depend on the supercell's size, mostly in oxides and Ge. In r²SCAN a larger supercell changed 13 of 77 migration volumes by over 10% and 0.5 Å³, with a median of 19% among those. Ten of them were among the 32 in oxides, and two among the five in Ge."], "members": [{"member": "Be on a site of Ca paired with a vacancy of Ca", "note": "The atom that moves most is Ca.", "r²SCAN": 8.5, "HSE06": 9.0, "PBEsol": 8.9}, {"member": "Cd on a site of Ca paired with a vacancy of Ca", "note": "The atom that moves most is Ca.", "r²SCAN": 10.5, "HSE06": 12.0, "PBEsol": 11.0}, {"member": "Cu on a site of Ca paired with a vacancy of Ca", "note": "The atom that moves most is Ca.", "r²SCAN": 10.3, "HSE06": 11.8, "PBEsol": 10.9}, {"member": "Mg on a site of Ca paired with a vacancy of Ca", "note": "The atom that moves most is Ca.", "r²SCAN": 12.0, "HSE06": 13.3, "DD-r²SCAN": 11.8}, {"member": "Ni on a site of Ca paired with a vacancy of Ca", "note": "The atom that moves most is Ca.", "r²SCAN": 10.7, "HSE06": 12.7, "PBEsol": 11.5}, {"member": "Zn on a site of Ca paired with a vacancy of Ca", "note": "The atom that moves most is Ca.", "r²SCAN": 12.6, "HSE06": 13.3, "PBEsol": 13.3}], "agreement": {"margin": 0.7, "all methods": {"on_each_member's_sign": {"agree": 6, "disagree": 0}, "on_each_pair's_order": {"agree": 9, "disagree": 0, "too_close_to_tell": 6}}, "HSE06 against r²SCAN": {"on_each_member's_sign": {"agree": 6, "disagree": 0}, "on_each_pair's_order": {"agree": 9, "disagree": 0, "too_close_to_tell": 6}, "mean_difference": 1.25, "mean_absolute_difference_as_percent_of_the_mean_size": 11.6, "mean_absolute_difference_in_changes_between_members_as_percent_of_their_mean_size": 39.1}, "PBEsol against r²SCAN": {"on_each_member's_sign": {"agree": 5, "disagree": 0}, "on_each_pair's_order": {"agree": 7, "disagree": 0, "too_close_to_tell": 3}, "mean_difference": 0.6, "mean_absolute_difference_as_percent_of_the_mean_size": 5.7, "mean_absolute_difference_in_changes_between_members_as_percent_of_their_mean_size": 11.6}}}]}